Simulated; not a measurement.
{"material": "HfAl₃ on 3C-SiC(110)", "family": "contacts to silicon carbide", "design": {"semiconductor": "3C-SiC", "face": "(110)", "contact": "HfAl3"}, "name": "HfAl₃ on 3C-SiC(110)", "semiconductor": "3C-SiC", "semiconductor_face": "(110)", "contact": "HfAl3", "contact_structure": "D0₂₃", "contact_space_group": "I4/mmm", "spin": "none, so any magnetic order is left out", "terminating_element": null, "segregated_element": null, "method": "Periodic cells of alternating semiconductor and contact, each with two interfaces and its own orientation of the contact, which takes the strain. The learned potential PET-MAD chose each cell's endings and arrangement. Our DFT code then relaxed all but the semiconductor's middle in r²SCAN (PAW, 480 eV). A barrier joins r²SCAN's Fermi level to the bulk's HSE06 band edges through the electrostatic potential in that middle, with spin–orbit coupling in the valence edge. It and the interface energy are means of the cell's two interfaces. The interface energy is against the bulk semiconductor and the strained contact, whose strain energy is the learned potential's, at the chemical potentials given, which are in the middle of any range that is left free, and against the pure element for any added atoms. That with no reservoir has each cell at the potentials that favour it least, of those that the two crystals allow. A relaxation has settled once its forces are under 0.12 eV/Å and the next step promises under 0.03 eV, or once they are under 0.35 eV/Å and two steps have gained under 0.03 eV.", "check_against_measurements": {"summary": "This method failed its comparison with measurements on such contacts. Against 8 published barriers of cleanly laid or reacted contacts on bare 6H-SiC, it was 0.39 eV off (root mean square), and 0.18 eV too high on average. Seven more, on oxygen-covered 3C-SiC, were 0.71 eV too low. Over all 15, the difference between two contacts was 0.51 eV off, which is worse than the 0.41 eV of predicting none, and had the right sign in only 12 of 23 pairs that differ by 0.2 eV or more. Most compounds, and interface energies, are unchecked. The calculated gaps are 0.11 to 0.14 eV under the measured ones in Hara's thesis (Kyoto University). So these values are this method's, and aren't known to be a real contact's.", "properties": {}}, "notes": ["with one cell, the barrier is that of the arrangement found, and another search could give a different one", "every interface is clean and at 0 K; the search lets the outer 3 to 4 Å of each crystal mix, which for a reactive metal can take up most or all of the contact, as that may be only 11 Å thick", "the search is short and can miss the lowest arrangement, and the barriers have no image lowering or band bending", "the k-mesh is shifted to leave out the zone's centre, so states at a band's very edge aren't sampled; a negative barrier means that the Fermi level lies in the band, and its size is rough", "VASP supplied the band edges' small steps from the k-mesh to the true extrema, and the spin–orbit shift"], "electron_barrier_eV": 0.57, "hole_barrier_eV": 1.65, "hse06_band_gap_eV": 2.22, "interface_energy_J_per_m2": 2.3, "interface_energy_with_no_reservoir_J_per_m2": 2.41, "values_are": "means over the cells", "cells_without_a_result": 0, "barrier_standard_error_eV": 0.27, "barrier_standard_error_is": "from the 0.27 eV by which such a contact's cells usually scatter", "chemical_potentials_against_the_elements_eV": {"Si": -0.36, "C": -0.36, "Hf": -0.88, "Al": -0.29}, "cells": [{"contact_face": "(101)", "contact_strains_percent": [3.1, -6.7], "area_angstrom2": 67.0, "formula": "C66Al34Hf12Si65", "electron_barrier_eV": 0.57, "hole_barrier_eV": 1.65, "interface_energy_J_per_m2": 2.3, "k_mesh": [4, 4, 1], "largest_force_eV_per_angstrom": 0.103, "relaxation_settled": true, "thickest_mixed_layer_angstrom": 0.3, "contact_atoms": 46, "contact_atoms_over_3.6_angstrom_from_the_semiconductors": 26, "structure_from_the_learned_potential": {"lattice_angstrom": [[-6.157, -4.354, 0.0], [3.079, -8.707, 0.0], [-0.66, 3.202, 32.095]], "species": ["Al", "Al", "Hf", "Hf", "Al", "Al", "Hf", "Hf", "Al", "Al", "Al", "Al", "Al", "C", "Si", "C", "Si", "Si", "C", "Si", "C", "C", "Si", "C", "Si", "C", "Si", "Si", "C", "C", "Si", "Si", "C", "Si", "C", "Si", "C", "Si", "C", "Si", "C", "Si", "C", "Si", "C", "Si", "C", "Si", "C", "Si", "C", "Si", "C", "Si", "C", "Si", "C", "Si", "C", "Si", "C", "Si", "C", "Si", "C", "Si", "C", "Si", "C", "Si", "C", "Si", "C", "Si", "C", "Si", "C", "Si", "C", "Si", "C", "Si", "C", "Si", "C", "Si", "C", "Si", "C", "Si", "C", "Si", "C", "Si", "C", "Si", "C", "Si", "C", "Si", "C", "Si", "C", "Si", "C", "Si", "C", "Si", "C", "Si", "C", "Si", "C", "Si", "C", "Si", "Si", "Si", "C", "C", "Si", "C", "C", "C", "Si", "C", "Si", "C", "C", "C", "Si", "Si", "Si", "Si", "Si", "C", "C", "Si", "C", "Si", "Si", "C", "C", "Al", "Al", "C", "Al", "Al", "Hf", "Hf", "Al", "Hf", "Hf", "Al", "Al", "Al", "Al", "Al", "Al", "Al", "Al", "Al", "Al", "Hf", "Hf", "Al", "Al", "Hf", "Hf", "Al", "Al", "Al", "Al", "Al", "Al", "Al", "Al"], "cartesian_positions_angstrom": [[-1.786, -8.254, -12.492], [1.263, -6.093, -12.362], [-1.416, -5.23, -12.203], [-4.509, -7.437, -11.964], [-4.045, -4.624, -11.705], [-0.907, -2.454, -11.427], [-0.39, -10.532, -10.842], [2.75, -8.439, -10.505], [-3.084, -9.533, -10.443], [-0.087, -7.689, -10.328], [-2.604, -6.775, -10.288], [0.262, -4.64, -10.122], [-2.403, -4.186, -9.79], [-0.014, -1.015, -8.581], [-4.653, -6.465, -8.586], [-0.062, -9.74, -8.559], [-1.574, -2.064, -8.506], [1.557, -6.575, -8.429], [-3.115, -9.806, -8.444], [-1.585, -10.846, -8.437], [-3.007, -5.496, -8.416], [0.064, -5.449, -8.344], [-1.42, -6.528, -8.255], [-4.617, -7.57, -6.993], [-6.156, -4.376, -6.974], [-1.544, -3.246, -6.961], [-0.01, -8.743, -6.965], [-3.102, -8.694, -6.958], [-4.612, -3.294, -6.943], [1.534, -7.667, -6.905], [-3.067, -4.362, -6.919], [0.02, -4.306, -6.911], [-1.532, -7.666, -6.846], [-1.531, -6.526, -5.355], [-3.09, -9.793, -5.404], [-1.54, -2.171, -5.394], [-3.071, -5.438, -5.379], [1.537, -6.535, -5.387], [-0.003, -9.81, -5.402], [-4.614, -6.519, -5.404], [0.004, -5.427, -5.38], [-1.546, -10.888, -5.393], [0.004, -1.089, -5.403], [0.0, -4.354, -3.848], [-1.539, -7.619, -3.848], [0.0, 0.0, -3.848], [-1.539, -3.265, -3.848], [-3.079, -8.708, -3.848], [1.539, -7.619, -3.848], [-3.079, -4.354, -3.848], [-4.618, -7.619, -3.848], [0.0, -8.708, -3.848], [-1.539, -11.973, -3.848], [-4.618, -6.531, -2.309], [0.0, -5.442, -2.309], [-1.539, -10.884, -2.309], [0.0, -1.088, -2.309], [-1.539, -6.531, -2.309], [-3.079, -9.796, -2.309], [-1.539, -2.177, -2.309], [-3.079, -5.442, -2.309], [1.539, -6.531, -2.309], [0.0, -9.796, -2.309], [-3.079, -4.354, -0.77], [-4.618, -7.619, -0.77], [0.0, -8.708, -0.77], [-1.539, -11.973, -0.77], [0.0, -4.354, -0.77], [-1.539, -7.619, -0.77], [0.0, 0.0, -0.77], [-1.539, -3.265, -0.77], [-3.079, -8.708, -0.77], [1.539, -7.619, -0.77], [-1.539, -2.177, 0.77], [-3.079, -5.442, 0.77], [1.539, -6.531, 0.77], [0.0, -9.796, 0.77], [-4.618, -6.531, 0.77], [0.0, -5.442, 0.77], [-1.539, -10.884, 0.77], [0.0, -1.088, 0.77], [-1.539, -6.531, 0.77], [-3.079, -9.796, 0.77], [0.0, 0.0, 2.309], [-1.539, -3.265, 2.309], [-3.079, -8.708, 2.309], [1.539, -7.619, 2.309], [-3.079, -4.354, 2.309], [-4.618, -7.619, 2.309], [0.0, -8.708, 2.309], [-4.618, -3.265, 2.309], [0.0, -4.354, 2.309], [-1.539, -7.619, 2.309], [-1.539, -10.884, 3.848], [0.0, -1.088, 3.848], [-1.539, -6.531, 3.848], [-3.079, -9.796, 3.848], [-1.539, -2.177, 3.848], [-3.079, -5.442, 3.848], [1.539, -6.531, 3.848], [0.0, -9.796, 3.848], [-4.618, -6.531, 3.848], [0.0, -5.442, 3.848], [-0.001, -8.704, 5.387], [-4.616, -3.266, 5.387], [-0.0, -4.356, 5.382], [-1.542, -7.62, 5.391], [0.003, -0.002, 5.398], [-1.54, -3.267, 5.375], [-3.08, -8.708, 5.4], [1.543, -7.62, 5.392], [-3.078, -4.357, 5.391], [-4.621, -7.619, 5.398], [-1.548, -2.165, 6.9], [0.004, -5.454, 6.908], [-1.536, -10.882, 6.921], [1.544, -6.532, 6.935], [-1.541, -6.541, 6.938], [-0.004, -9.78, 6.926], [-3.08, -5.456, 6.933], [-4.618, -6.533, 6.948], [-0.002, -1.086, 6.95], [-3.076, -9.798, 6.953], [-1.552, -3.297, 8.386], [0.002, -4.353, 8.429], [-4.615, -3.288, 8.447], [-3.089, -4.382, 8.479], [-4.607, -7.639, 8.498], [-1.55, -7.622, 8.5], [1.539, -7.608, 8.502], [0.001, -8.691, 8.484], [-3.069, -8.724, 8.519], [-3.082, -13.063, 8.518], [-1.547, -2.182, 9.884], [-1.489, -10.87, 9.939], [-0.043, -5.388, 9.944], [0.028, -9.815, 9.957], [1.501, -6.44, 10.011], [0.01, -1.126, 10.009], [-1.521, -6.497, 10.033], [-4.61, -6.562, 10.072], [-3.098, -5.433, 10.074], [-3.046, -9.812, 10.093], [-0.742, -4.068, 11.356], [-3.53, -4.006, 11.569], [-1.277, -7.361, 11.665], [-2.934, -8.529, 11.741], [-0.201, -1.267, 12.002], [-0.045, -9.093, 12.032], [-3.009, -11.367, 12.19], [0.476, -6.31, 12.489], [-2.108, -5.899, 13.195], [1.064, -3.503, 13.326], [-1.7, -2.834, 13.722], [-4.686, -4.888, 13.831], [1.784, -8.519, 14.135], [-1.179, -10.671, 14.128], [-3.812, -10.005, 14.596], [-0.798, -7.878, 14.728], [-0.342, -5.073, 15.177], [-3.377, -7.148, 15.278], [0.092, -2.098, 15.67], [-2.936, -4.273, 15.739], [0.525, -9.973, 16.204], [-2.566, -12.122, 16.107], [-2.076, -9.347, 16.692], [1.004, -7.152, 16.637], [1.494, -4.375, 17.11], [-1.57, -6.537, 17.25], [-4.263, -5.751, 17.695], [-1.132, -3.538, 17.66], [-0.692, -0.57, 18.086], [-3.866, -2.854, 18.078], [-3.428, -10.822, 18.671], [-0.28, -8.581, 18.66], [0.233, -5.709, 19.313], [-2.986, -8.028, 19.264]]}, "structure_relaxed_in_r2scan": {"lattice_angstrom": [[-6.157, -4.354, 0.0], [3.079, -8.707, 0.0], [-0.644, 3.222, 32.089]], "species": ["Al", "Al", "Hf", "Hf", "Al", "Al", "Hf", "Hf", "Al", "Al", "Al", "Al", "Al", "C", "Si", "C", "Si", "Si", "C", "Si", "C", "C", "Si", "C", "Si", "C", "Si", "Si", "C", "C", "Si", "Si", "C", "Si", "C", "Si", "C", "Si", "C", "Si", "C", "Si", "C", "Si", "C", "Si", "C", "Si", "C", "Si", "C", "Si", "C", "Si", "C", "Si", "C", "Si", "C", "Si", "C", "Si", "C", "Si", "C", "Si", "C", "Si", "C", "Si", "C", "Si", "C", "Si", "C", "Si", "C", "Si", "C", "Si", "C", "Si", "C", "Si", "C", "Si", "C", "Si", "C", "Si", "C", "Si", "C", "Si", "C", "Si", "C", "Si", "C", "Si", "C", "Si", "C", "Si", "C", "Si", "C", "Si", "C", "Si", "C", "Si", "C", "Si", "C", "Si", "Si", "Si", "C", "C", "Si", "C", "C", "C", "Si", "C", "Si", "C", "C", "C", "Si", "Si", "Si", "Si", "Si", "C", "C", "Si", "C", "Si", "Si", "C", "C", "Al", "Al", "C", "Al", "Al", "Hf", "Hf", "Al", "Hf", "Hf", "Al", "Al", "Al", "Al", "Al", "Al", "Al", "Al", "Al", "Al", "Hf", "Hf", "Al", "Al", "Hf", "Hf", "Al", "Al", "Al", "Al", "Al", "Al", "Al", "Al"], "cartesian_positions_angstrom": [[-1.814, -8.244, -12.469], [1.243, -6.073, -12.36], [-1.43, -5.234, -12.196], [-4.511, -7.446, -11.967], [-4.062, -4.641, -11.692], [-0.891, -2.491, -11.446], [-0.37, -10.554, -10.798], [2.686, -8.492, -10.556], [-3.055, -9.514, -10.414], [-0.115, -7.657, -10.385], [-2.632, -6.751, -10.28], [0.278, -4.626, -10.129], [-2.412, -4.182, -9.761], [-0.025, -1.005, -8.568], [-4.66, -6.442, -8.553], [-0.061, -9.735, -8.535], [-1.584, -2.045, -8.503], [1.572, -6.588, -8.435], [-3.106, -9.816, -8.428], [-1.581, -10.867, -8.45], [-3.008, -5.505, -8.418], [0.067, -5.451, -8.359], [-1.419, -6.541, -8.269], [-4.617, -7.571, -6.982], [-6.161, -4.369, -6.958], [-1.539, -3.251, -6.966], [-0.007, -8.735, -6.951], [-3.099, -8.697, -6.951], [-4.608, -3.297, -6.94], [1.534, -7.66, -6.896], [-3.067, -4.362, -6.914], [0.027, -4.316, -6.916], [-1.529, -7.662, -6.842], [-1.532, -6.525, -5.356], [-3.087, -9.794, -5.4], [-1.539, -2.173, -5.394], [-3.07, -5.439, -5.377], [1.537, -6.534, -5.388], [-0.0, -9.812, -5.397], [-4.615, -6.517, -5.401], [0.002, -5.427, -5.381], [-1.542, -10.89, -5.399], [0.002, -1.09, -5.397], [0.0, -4.354, -3.848], [-1.539, -7.619, -3.848], [0.0, 0.0, -3.848], [-1.539, -3.265, -3.848], [-3.079, -8.708, -3.848], [1.539, -7.619, -3.848], [-3.079, -4.354, -3.848], [-4.618, -7.619, -3.848], [0.0, -8.708, -3.848], [-1.539, -11.973, -3.848], [-4.618, -6.531, -2.309], [0.0, -5.442, -2.309], [-1.539, -10.884, -2.309], [0.0, -1.088, -2.309], [-1.539, -6.531, -2.309], [-3.079, -9.796, -2.309], [-1.539, -2.177, -2.309], [-3.079, -5.442, -2.309], [1.539, -6.531, -2.309], [0.0, -9.796, -2.309], [-3.079, -4.354, -0.77], [-4.618, -7.619, -0.77], [0.0, -8.708, -0.77], [-1.539, -11.973, -0.77], [0.0, -4.354, -0.77], [-1.539, -7.619, -0.77], [0.0, 0.0, -0.77], [-1.539, -3.265, -0.77], [-3.079, -8.708, -0.77], [1.539, -7.619, -0.77], [-1.539, -2.177, 0.77], [-3.079, -5.442, 0.77], [1.539, -6.531, 0.77], [0.0, -9.796, 0.77], [-4.618, -6.531, 0.77], [0.0, -5.442, 0.77], [-1.539, -10.884, 0.77], [0.0, -1.088, 0.77], [-1.539, -6.531, 0.77], [-3.079, -9.796, 0.77], [0.0, 0.0, 2.309], [-1.539, -3.265, 2.309], [-3.079, -8.708, 2.309], [1.539, -7.619, 2.309], [-3.079, -4.354, 2.309], [-4.618, -7.619, 2.309], [0.0, -8.708, 2.309], [-4.618, -3.265, 2.309], [0.0, -4.354, 2.309], [-1.539, -7.619, 2.309], [-1.539, -10.884, 3.848], [0.0, -1.088, 3.848], [-1.539, -6.531, 3.848], [-3.079, -9.796, 3.848], [-1.539, -2.177, 3.848], [-3.079, -5.442, 3.848], [1.539, -6.531, 3.848], [0.0, -9.796, 3.848], [-4.618, -6.531, 3.848], [0.0, -5.442, 3.848], [-0.001, -8.702, 5.383], [-4.617, -3.265, 5.385], [-0.003, -4.355, 5.378], [-1.542, -7.62, 5.39], [0.003, -0.003, 5.397], [-1.542, -3.266, 5.373], [-3.08, -8.708, 5.402], [1.544, -7.619, 5.394], [-3.079, -4.356, 5.389], [-4.622, -7.62, 5.4], [-1.55, -2.166, 6.899], [0.0, -5.45, 6.9], [-1.534, -10.879, 6.917], [1.54, -6.526, 6.935], [-1.544, -6.539, 6.936], [-0.003, -9.776, 6.919], [-3.082, -5.457, 6.93], [-4.619, -6.535, 6.953], [-0.005, -1.084, 6.951], [-3.076, -9.797, 6.958], [-1.556, -3.292, 8.382], [-0.006, -4.348, 8.415], [-4.614, -3.284, 8.436], [-3.087, -4.382, 8.471], [-4.61, -7.641, 8.508], [-1.554, -7.622, 8.5], [1.533, -7.592, 8.503], [0.002, -8.682, 8.47], [-3.071, -8.726, 8.526], [-3.087, -13.048, 8.511], [-1.546, -2.192, 9.9], [-1.473, -10.876, 9.928], [-0.056, -5.377, 9.925], [0.031, -9.806, 9.93], [1.474, -6.43, 10.014], [0.001, -1.11, 9.994], [-1.52, -6.489, 10.023], [-4.621, -6.549, 10.084], [-3.1, -5.433, 10.073], [-3.041, -9.83, 10.114], [-0.648, -4.07, 11.339], [-3.46, -3.984, 11.575], [-1.241, -7.362, 11.669], [-2.895, -8.543, 11.792], [-0.173, -1.336, 11.989], [-0.001, -9.123, 11.99], [-3.005, -11.371, 12.141], [0.477, -6.369, 12.608], [-2.137, -5.933, 13.167], [1.085, -3.5, 13.333], [-1.693, -2.864, 13.685], [-4.693, -4.872, 13.801], [1.812, -8.546, 14.117], [-1.189, -10.654, 14.082], [-3.807, -9.99, 14.612], [-0.78, -7.856, 14.746], [-0.347, -5.053, 15.178], [-3.39, -7.134, 15.305], [0.094, -2.105, 15.666], [-2.934, -4.262, 15.728], [0.522, -9.965, 16.157], [-2.547, -12.092, 16.078], [-2.07, -9.324, 16.75], [1.016, -7.146, 16.64], [1.484, -4.366, 17.175], [-1.566, -6.522, 17.281], [-4.258, -5.772, 17.71], [-1.148, -3.524, 17.659], [-0.687, -0.571, 18.062], [-3.852, -2.832, 18.067], [-3.424, -10.839, 18.665], [-0.249, -8.566, 18.648], [0.204, -5.71, 19.307], [-2.962, -7.982, 19.291]]}}], "notes_on_the_results": {"notes": ["the search could add or remove atoms at the chemical potentials given, as if from a reservoir, and the interface energy includes what that gained; had the two crystals been their only source, with pure elements left over, the same cells would give 2.41 J/m², or less if those elements reacted in turn"]}, "run_times": ["structure search with the learned potential PET-MAD (177 atoms): 1,160 s on 16 vCPUs (AMD EPYC).", "r²SCAN relaxation in our DFT code (177 atoms): 232 s on 16 vCPUs (AMD EPYC).", "r²SCAN single point in our DFT code (177 atoms): 572 s on 16 vCPUs (AMD EPYC)."]}